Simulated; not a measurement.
{"material": "BaSnO₃/SrZr₀.₅Ge₀.₅O₃ on Ca₀.₅Pb₀.₅Hf₀.₂₅Sn₀.₇₅O₃(001)", "family": "junctions of perovskite oxides", "design": {"substrate": "Ca0.5Pb0.5Hf0.25Sn0.75O3", "face": "001", "first": "BaSnO3", "second": "SrZr0.5Ge0.5O3"}, "junction": "BaSnO₃/SrZr₀.₅Ge₀.₅O₃ on Ca₀.₅Pb₀.₅Hf₀.₂₅Sn₀.₇₅O₃(001)", "structure": "perovskite", "substrate": "Ca₀.₅Pb₀.₅Hf₀.₂₅Sn₀.₇₅O₃", "face": "(001)", "method": {"program": "dft", "version": "0.2.0 for most permittivities and relaxations of superlattices", "settings": "PAW at 520 eV. Each layer is relaxed in r²SCAN as a strained bulk crystal. Its band edges are those of a dielectric-dependent hybrid, which is PBE0 with its share of exact exchange set once to the inverse of the layer's electronic permittivity in r²SCAN. r²SCAN adds the shifts from a finer k-mesh and from spin–orbit coupling. The potentials at the atoms of an r²SCAN superlattice line up the two layers, whose middles are held while the interfaces relax, and the barriers are the mean of its two interfaces'."}, "check_against_measurements": {"summary": "The barrier for holes was compared with five measured junctions (Schafranek et al., 2011; Treske et al., 2015; Baniecki et al., 2017; Kim et al., 2019; Hoffmann et al., 2026), which are too few for a verdict. Two of the five are photoemission values that their authors think 0.3 and 0.4 eV too small, and two more junctions were left out since laboratories disagree. Its mean error was 0.58 eV in a value, more than the measured values' mean size of 0.34 eV, and 0.43 eV in a change between two junctions, which beats predicting no change (0.73 eV) only through one of the five. Two barriers calculated as 1.1 eV were measured as 0.16 and 0.30 eV, and one calculated as −0.54 eV as 0.15 eV. HSE06, which hadn't been chosen beforehand, did better on the same five, with 0.37 eV in a value and 0.16 eV in a change. The barrier for electrons did worse than predicting no change, with a mean error of 1.2 eV on six junctions, whose values were derived from valence offsets and gaps, or from tunnelling fits that their authors call underestimates (Kim et al., 2017 and 2019; Cho et al., 2021). Alloys and the gaps are unchecked.", "properties": {"barrier for holes": {"bar": "missed, with too few cases, an error in a change of 0.43 eV, against a bar of 0.35 and 0.73 for predicting no change, and an error in a value of 0.58 eV, against a bar of 0.17", "least_change_taken_as_resolved": "0.75 eV"}}, "failed": {"barrier for electrons": "an error in a change of 0.83 eV, against a bar of 0.13 and 0.27 for predicting no change"}}, "warnings": "An alloy is one small ordered cell, the interfaces are undoped, and the atoms don't vibrate. Whether a layer could be grown, or would relax its strain, separate or take another structure, is untested. Each bulk layer keeps a centre of inversion, so a ferroelectric is calculated unpolarised. The superlattice's free planes can polarise. In five junctions with a titanate, barring their moves in the plane changed the r²SCAN line-up by up to 0.05 eV. Relaxed in the DFT code's r²SCAN, eleven alloys' lattice constants lay from 0.1% below to 0.8% above the interpolated ones, so an alloy's strains can be out by that much. Two B cations in equal amounts are in rock-salt order, whose gap may be far from a random alloy's. The layers share an AO plane at one interface and a BO₂ plane at the other, and the barriers are the mean of the two. Those planes leave no charge even where the cations' valences differ, so any electron gas is left out.", "definitions": "The barrier for electrons is the second layer's conduction edge less the first's, and that for holes is the first's valence edge less the second's. Of the four methods, the last is the result, and the only one that the check against measurements speaks of. The substrate only sets the lattice in the plane. Strain is positive under tension, against a lattice that in an alloy is interpolated linearly between calculated ones.", "barriers_from_the_first_layer_into_the_second_eV": {"r²SCAN": {"electrons": 2.978, "holes": -0.353}, "HSE06": {"electrons": 3.195, "holes": -0.43}, "dielectric-dependent hybrid": {"electrons": 3.249, "holes": -0.377}, "that hybrid with spin–orbit coupling": {"electrons": 3.244, "holes": -0.379}}, "calculated_alignment": "staggered (type II)", "layers": [{"material": "BaSnO₃", "is_an_ordered_model_of_an_alloy": false, "strains_along_the_cell_vectors_in_the_plane_percent": [-2.62, -2.62], "principal_strains_in_the_plane_percent": [-2.62, -2.62], "strain_along_the_growth_percent": 1.99, "mean_bonds_A": {"Sn–O": 2.046}, "mean_B_O_B_angles_degrees": {"in the plane": 171.9, "across the plane": 179.9}, "electronic_permittivity_r2scan": 4.25, "share_of_exact_exchange": 0.235, "orbitals_of_the_edges_r2scan": {"valence": {"O 2p": 0.996}, "conduction": {"O 2s": 0.259, "O 2p": 0.05, "Sn 5s": 0.637, "Ba 5s": 0.008, "Ba 6s": 0.045}}, "gap_eV": {"r²SCAN": 2.074, "HSE06": 3.031, "dielectric-dependent hybrid": 3.607, "that hybrid with spin–orbit coupling": 3.614}, "structure_before_relaxing_A": {"symbols": ["O", "O", "O", "O", "O", "O", "O", "O", "O", "O", "O", "O", "Sn", "Sn", "Sn", "Sn", "Ba", "Ba", "Ba", "Ba"], "cell": [[5.689, 0.0, 0.0], [0.0, 5.689, 0.0], [0.0, 0.0, 8.394611]], "positions": [[1.280025, 1.564475, -0.209861], [4.124525, 1.280025, 0.209861], [1.564475, 4.408975, -0.209861], [4.408975, 4.124525, 0.209861], [0.284456, 0.0, 2.098653], [2.560044, 2.8445, 2.098653], [1.564475, 1.280025, 4.407166], [4.408975, 1.564475, 3.987444], [1.280025, 4.124525, 4.407166], [4.124525, 4.408975, 3.987444], [-0.284456, 0.0, 6.295958], [3.128956, 2.8445, 6.295958], [0.0, 0.0, 0.0], [2.8445, 2.8445, 0.0], [0.0, 0.0, 4.197305], [2.8445, 2.8445, 4.197305], [2.8445, 0.0, 2.098653], [0.0, 2.8445, 2.098653], [2.8445, 0.0, 6.295958], [0.0, 2.8445, 6.295958]]}, "structure_after_relaxing_A": {"symbols": ["O", "O", "O", "O", "O", "O", "O", "O", "O", "O", "O", "O", "Sn", "Sn", "Sn", "Sn", "Ba", "Ba", "Ba", "Ba"], "cell": [[5.689, 0.0, 0.0], [0.0, 5.689, 0.0], [0.0, -0.000753, 8.426243]], "positions": [[1.321827, 1.521916, 8.425076], [4.166327, 1.321831, 0.001167], [1.522673, 4.366416, 8.425076], [4.367173, 4.166331, 0.001167], [0.001738, -0.000188, 2.106561], [2.842762, 2.844312, 2.106561], [1.522673, 1.321454, 4.214289], [4.367173, 1.522293, 4.211954], [1.321827, 4.165954, 4.214289], [4.166327, 4.366793, 4.211954], [5.687262, -0.000565, 6.319682], [2.846238, 2.843935, 6.319682], [0.0, -0.0, 0.0], [2.8445, 2.8445, 0.0], [0.0, -0.000377, 4.213122], [2.8445, 2.844123, 4.213122], [2.844813, -0.000188, 2.106561], [-0.000313, 2.844312, 2.106561], [2.844187, -0.000565, 6.319682], [0.000313, 2.843935, 6.319682]]}}, {"material": "SrZr₀.₅Ge₀.₅O₃", "is_an_ordered_model_of_an_alloy": true, "strains_along_the_cell_vectors_in_the_plane_percent": [1.68, 1.68], "principal_strains_in_the_plane_percent": [1.68, 1.68], "strain_along_the_growth_percent": -1.06, "mean_bonds_A": {"Zr–O": 2.088, "Ge–O": 1.913}, "mean_B_O_B_angles_degrees": {"in the plane": 171.7, "across the plane": 167.7}, "electronic_permittivity_r2scan": 4.12, "share_of_exact_exchange": 0.243, "orbitals_of_the_edges_r2scan": {"valence": {"O 2p": 0.998}, "conduction": {"O 2s": 0.155, "O 2p": 0.114, "Zr 5s": 0.017, "Zr 4d": 0.41, "Ge 4s": 0.302}}, "gap_eV": {"r²SCAN": 4.699, "HSE06": 5.796, "dielectric-dependent hybrid": 6.48, "that hybrid with spin–orbit coupling": 6.478}, "structure_before_relaxing_A": {"symbols": ["O", "O", "O", "O", "O", "O", "O", "O", "O", "O", "O", "O", "Zr", "Ge", "Ge", "Zr", "Sr", "Sr", "Sr", "Sr"], "cell": [[5.689, 0.0, 0.0], [0.0, 5.689, 0.0], [0.0, 0.0, 7.83429]], "positions": [[1.280025, 1.564475, -0.195845], [4.124525, 1.280025, 0.195845], [1.564475, 4.408975, -0.195845], [4.408975, 4.124525, 0.195845], [0.284467, 0.0, 1.958573], [2.560033, 2.8445, 1.958573], [1.280025, 1.564475, 4.112991], [4.124525, 1.280025, 3.7213], [1.564475, 4.408975, 4.112991], [4.408975, 4.124525, 3.7213], [-0.284467, 0.0, 5.875718], [3.128967, 2.8445, 5.875718], [0.0, 0.0, 0.0], [2.8445, 2.8445, 0.0], [0.0, 0.0, 3.917145], [2.8445, 2.8445, 3.917145], [2.8445, 0.0, 1.958573], [0.0, 2.8445, 1.958573], [2.8445, 0.0, 5.875718], [0.0, 2.8445, 5.875718]]}, "structure_after_relaxing_A": {"symbols": ["O", "O", "O", "O", "O", "O", "O", "O", "O", "O", "O", "O", "Zr", "Ge", "Ge", "Zr", "Sr", "Sr", "Sr", "Sr"], "cell": [[5.689, 0.0, 0.0], [0.0, 5.689, 0.0], [0.005304, 0.0, 7.829188]], "positions": [[1.487534, 1.481277, 7.683233], [4.204971, 1.479401, 0.14593], [1.489333, 4.209599, 7.683258], [4.20677, 4.207723, 0.145954], [0.212054, 0.000176, 2.052355], [2.635098, 2.844676, 1.862238], [1.363123, 1.365099, 4.060523], [4.329382, 1.363223, 3.768639], [1.364922, 4.325777, 4.060548], [4.331181, 4.323901, 3.768664], [5.48225, -0.000176, 5.776832], [3.059206, 2.844324, 5.966949], [-0.0, 0.0, 0.0], [2.8445, 2.8445, 0.0], [0.002652, 0.0, 3.914594], [2.847152, 2.8445, 3.914594], [2.846752, -0.000493, 1.95606], [0.000401, 2.844007, 1.958534], [2.847553, 0.000493, 5.873128], [0.004904, 2.844993, 5.870654]]}}], "superlattice": {"thicknesses_A": {"BaSnO₃": 23.2, "SrZr₀.₅Ge₀.₅O₃": 25.4}, "atoms_held": [1, 3, 6, 8, 11, 14, 17, 20, 23, 26, 29, 31, 34, 36, 39, 42, 45, 48, 51, 53, 56, 59, 63, 66, 70, 73, 76, 79, 82, 85, 89, 92, 95, 98, 102, 105, 108, 111, 115, 118], "structure_before_relaxing_A": {"symbols": ["O", "O", "O", "O", "O", "O", "O", "O", "O", "O", "O", "O", "O", "O", "O", "O", "O", "O", "O", "O", "O", "O", "O", "O", "O", "O", "O", "O", "O", "O", "O", "O", "O", "Sn", "Sn", "Sn", "Sn", "Sn", "Sn", "Sn", "Sn", "Sn", "Sn", "Sn", "Ba", "Ba", "Ba", "Ba", "Ba", "Ba", "Ba", "Ba", "Ba", "Ba", "Ba", "O", "O", "O", "O", "O", "O", "O", "O", "O", "O", "O", "O", "O", "O", "O", "O", "O", "O", "O", "O", "O", "O", "O", "O", "O", "O", "O", "O", "O", "O", "O", "O", "O", "O", "O", "O", "O", "O", "O", "Zr", "Zr", "Zr", "Ge", "Ge", "Ge", "Ge", "Ge", "Ge", "Ge", "Zr", "Zr", "Zr", "Sr", "Sr", "Sr", "Sr", "Sr", "Sr", "Sr", "Sr", "Sr", "Sr", "Sr", "Sr", "Sr"], "cell": [[5.689, 0.0, 0.0], [0.0, 5.689, 0.0], [0.017238, -0.002071, 48.617029]], "positions": [[1.339065, 1.520598, 48.615862], [1.321827, 1.521916, 8.425076], [1.321827, 1.521163, 16.851319], [4.166327, 1.321078, 8.42741], [4.166327, 1.320325, 16.853653], [1.539911, 4.365098, 48.615862], [1.522673, 4.366416, 8.425076], [1.522673, 4.365663, 16.851319], [4.367173, 4.165578, 8.42741], [4.367173, 4.164825, 16.853653], [0.001738, 5.688812, 2.106561], [5.690738, 5.688059, 10.532804], [5.690738, 5.687306, 18.959047], [2.842762, 2.844312, 2.106561], [2.842762, 2.843559, 10.532804], [2.842762, 2.842806, 18.959047], [1.522673, 1.321454, 4.214289], [1.522673, 1.320701, 12.640532], [1.522673, 1.319948, 21.066775], [4.367173, 1.522293, 4.211954], [4.367173, 1.52154, 12.638197], [4.367173, 1.520787, 21.06444], [1.321827, 4.165954, 4.214289], [1.321827, 4.165201, 12.640532], [1.321827, 4.164448, 21.066775], [4.166327, 4.366793, 4.211954], [4.166327, 4.36604, 12.638197], [4.166327, 4.365287, 21.06444], [5.687262, 5.688435, 6.319682], [5.687262, 5.687682, 14.745925], [2.846238, 2.843935, 6.319682], [2.846238, 2.843182, 14.745925], [2.846238, 2.842429, 23.172168], [0.0, 0.0, -0.0], [5.689, 5.688247, 8.426243], [5.689, 5.687494, 16.852486], [2.8445, 2.843747, 8.426243], [2.8445, 2.842994, 16.852486], [5.689, 5.688623, 4.213122], [5.689, 5.68787, 12.639365], [5.689, 5.687117, 21.065608], [2.8445, 2.844123, 4.213122], [2.8445, 2.84337, 12.639365], [2.8445, 2.842617, 21.065608], [2.844813, 5.688812, 2.106561], [2.844813, 5.688059, 10.532804], [2.844813, 5.687306, 18.959047], [5.688687, 2.844312, 2.106561], [5.688687, 2.843559, 10.532804], [5.688687, 2.842806, 18.959047], [2.844187, 5.688435, 6.319682], [2.844187, 5.687682, 14.745925], [5.689313, 2.843935, 6.319682], [5.689313, 2.843182, 14.745925], [5.689313, 2.842429, 23.172168], [1.483556, 1.479206, 24.98351], [1.48886, 1.479206, 32.812698], [1.494164, 1.479206, 40.641886], [4.206297, 1.47733, 25.275395], [4.211601, 1.47733, 33.104583], [4.216905, 1.47733, 40.933771], [4.204971, 1.479401, 0.14593], [1.485355, 4.207528, 24.983536], [1.490659, 4.207528, 32.812723], [1.495963, 4.207528, 40.641912], [4.208096, 4.205652, 25.275419], [4.2134, 4.205652, 33.104608], [4.218704, 4.205652, 40.933796], [4.20677, 4.207723, 0.145954], [0.21338, 5.687105, 27.18182], [0.218684, 5.687105, 35.011008], [0.223988, 5.687105, 42.840196], [2.636424, 2.842605, 26.991703], [2.641728, 2.842605, 34.820892], [2.647032, 2.842605, 42.65008], [1.364449, 1.363028, 29.189988], [1.369753, 1.363028, 37.019176], [1.375057, 1.363028, 44.848364], [4.330708, 1.361152, 28.898104], [4.336012, 1.361152, 36.727292], [4.341316, 1.361152, 44.55648], [1.366248, 4.323706, 29.190014], [1.371552, 4.323706, 37.019201], [1.376856, 4.323706, 44.848389], [4.332507, 4.32183, 28.898129], [4.337811, 4.32183, 36.727318], [4.343115, 4.32183, 44.556506], [5.478272, 5.686753, 23.077109], [5.483576, 5.686753, 30.906298], [5.48888, 5.686753, 38.735485], [5.494184, 5.686753, 46.564674], [3.060532, 2.842253, 31.096414], [3.065836, 2.842253, 38.925602], [3.07114, 2.842253, 46.75479], [5.690326, 5.686929, 25.129466], [5.69563, 5.686929, 32.958653], [5.700934, 5.686929, 40.787842], [2.845826, 2.842429, 25.129466], [2.85113, 2.842429, 32.958653], [2.856434, 2.842429, 40.787842], [2.8445, 2.8445, 0.0], [5.692978, 5.686929, 29.044059], [5.698282, 5.686929, 36.873248], [5.703586, 5.686929, 44.702435], [2.848478, 2.842429, 29.044059], [2.853782, 2.842429, 36.873248], [2.859086, 2.842429, 44.702435], [2.848078, 5.686436, 27.085525], [2.853382, 5.686436, 34.914714], [2.858686, 5.686436, 42.743902], [5.690727, 2.841936, 27.087999], [5.696031, 2.841936, 34.917188], [5.701335, 2.841936, 42.746375], [2.843575, 5.687422, 23.173405], [2.848879, 5.687422, 31.002593], [2.854183, -0.001578, 38.831782], [2.859487, -0.001578, 46.66097], [5.69523, 2.842922, 31.000119], [5.700534, 2.842922, 38.829308], [0.016838, 2.842922, 46.658495]]}, "structure_after_relaxing_A": {"symbols": ["O", "O", "O", "O", "O", "O", "O", "O", "O", "O", "O", "O", "O", "O", "O", "O", "O", "O", "O", "O", "O", "O", "O", "O", "O", "O", "O", "O", "O", "O", "O", "O", "O", "Sn", "Sn", "Sn", "Sn", "Sn", "Sn", "Sn", "Sn", "Sn", "Sn", "Sn", "Ba", "Ba", "Ba", "Ba", "Ba", "Ba", "Ba", "Ba", "Ba", "Ba", "Ba", "O", "O", "O", "O", "O", "O", "O", "O", "O", "O", "O", "O", "O", "O", "O", "O", "O", "O", "O", "O", "O", "O", "O", "O", "O", "O", "O", "O", "O", "O", "O", "O", "O", "O", "O", "O", "O", "O", "O", "Zr", "Zr", "Zr", "Ge", "Ge", "Ge", "Ge", "Ge", "Ge", "Ge", "Zr", "Zr", "Zr", "Sr", "Sr", "Sr", "Sr", "Sr", "Sr", "Sr", "Sr", "Sr", "Sr", "Sr", "Sr", "Sr"], "cell": [[5.689, 0.0, 0.0], [0.0, 5.689, 0.0], [0.017238, -0.002071, 48.617029]], "positions": [[1.476641, 1.48496, 48.570241], [1.321827, 1.521916, 8.425076], [1.313779, 1.528746, 16.840761], [4.166327, 1.321078, 8.42741], [4.162371, 1.315905, 16.853772], [1.502489, 4.228516, 48.569888], [1.522673, 4.366416, 8.425076], [1.528326, 4.372865, 16.839649], [4.367173, 4.165578, 8.42741], [4.372723, 4.160825, 16.858478], [0.037177, 5.689989, 2.094103], [5.690738, 5.688059, 10.532804], [5.710582, 5.688439, 18.95069], [2.798962, 2.846344, 1.998925], [2.842762, 2.843559, 10.532804], [2.822697, 2.839077, 18.956014], [1.523521, 1.325078, 4.200522], [1.522673, 1.320701, 12.640532], [1.610063, 1.23784, 21.151987], [4.36208, 1.522311, 4.166155], [4.367173, 1.52154, 12.638197], [4.423985, 1.580593, 21.006972], [1.324529, 4.164832, 4.20117], [1.321827, 4.165201, 12.640532], [1.275076, 4.109338, 21.068171], [4.166087, 4.362586, 4.166536], [4.166327, 4.36604, 12.638197], [4.082203, 4.441563, 21.077173], [5.679739, 5.688824, 6.303959], [5.687262, 5.687682, 14.745925], [2.85364, 2.844155, 6.303548], [2.846238, 2.843182, 14.745925], [2.912865, 2.845605, 23.187318], [-0.001567, 0.000482, 0.034392], [5.689, 5.688247, 8.426243], [5.690574, 5.688499, 16.844145], [2.8445, 2.843747, 8.426243], [2.842949, 2.84324, 16.85362], [5.690808, 5.68872, 4.195882], [5.689, 5.68787, 12.639365], [5.687778, 5.686055, 21.037809], [2.842088, 2.844286, 4.17339], [2.8445, 2.84337, 12.639365], [2.849534, 2.839724, 21.076213], [2.84679, 5.68944, 2.045855], [2.844813, 5.688059, 10.532804], [2.846183, 5.689012, 18.962269], [5.688934, 2.844702, 2.045797], [5.688687, 2.843559, 10.532804], [5.68826, 2.847488, 18.938317], [2.84399, 5.687249, 6.302138], [2.844187, 5.687682, 14.745925], [5.689137, 2.842729, 6.302161], [5.689313, 2.843182, 14.745925], [5.695478, 2.835711, 23.135982], [1.481245, 1.486708, 25.07313], [1.48886, 1.479206, 32.812698], [1.496235, 1.481257, 40.666079], [4.177304, 1.448945, 25.2087], [4.211601, 1.47733, 33.104583], [4.218249, 1.478845, 40.937941], [4.203065, 1.459573, 0.071757], [1.53279, 4.244963, 25.066952], [1.490659, 4.207528, 32.812723], [1.498741, 4.207713, 40.665308], [4.2273, 4.181979, 25.217393], [4.2134, 4.205652, 33.104608], [4.220159, 4.205775, 40.937117], [4.230184, 4.204598, 0.071123], [0.158084, 5.684811, 27.191563], [0.218684, 5.687105, 35.011008], [0.186816, 5.685334, 42.861065], [2.710166, 2.841504, 26.994332], [2.641728, 2.842605, 34.820892], [2.676693, 2.843852, 42.678178], [1.371548, 1.352938, 29.168796], [1.369753, 1.363028, 37.019176], [1.38385, 1.350593, 44.847048], [4.339901, 1.367136, 28.926674], [4.336012, 1.361152, 36.727292], [4.353507, 1.367641, 44.633876], [1.356712, 4.312868, 29.168297], [1.371552, 4.323706, 37.019201], [1.368096, 4.319461, 44.848378], [4.325218, 4.328193, 28.926884], [4.337811, 4.32183, 36.727318], [4.338704, 4.332968, 44.635214], [5.606926, 5.685404, 23.086795], [5.502336, 5.685758, 30.910717], [5.48888, 5.686753, 38.735485], [5.543848, 5.690498, 46.632678], [3.051706, 2.842111, 31.098757], [3.065836, 2.842253, 38.925602], [2.966868, 2.843426, 46.804958], [5.705331, 5.683549, 25.147749], [5.69563, 5.686929, 32.958653], [5.698954, 5.687804, 40.800295], [2.843786, 2.839373, 25.115293], [2.85113, 2.842429, 32.958653], [2.860638, 2.843612, 40.801082], [2.858079, 2.844847, 0.057928], [5.688178, 5.684631, 29.053551], [5.698282, 5.686929, 36.873248], [5.713365, 5.687408, 44.737808], [2.855422, 2.840055, 29.044519], [2.853782, 2.842429, 36.873248], [2.850997, 2.843189, 44.742069], [2.847007, 5.682372, 27.08229], [2.853382, 5.686436, 34.914714], [2.859834, 5.688977, 42.773591], [5.698092, 2.838187, 27.104004], [5.696031, 2.841936, 34.917188], [5.700292, 2.845161, 42.77544], [2.862493, 5.676031, 23.15452], [2.848125, 5.684116, 31.00236], [2.854183, -0.001578, 38.831782], [2.875947, -0.002184, 46.72258], [5.696057, 2.84078, 31.002624], [5.700534, 2.842922, 38.829308], [0.011155, 2.840877, 46.721756]]}}, "run_times": ["r²SCAN relaxation of a strained layer in the DFT code, 4 runs (20 atoms): 28 to 65 s each on 16 vCPUs (AMD EPYC, Intel Xeon).", "r²SCAN bands and permittivity of a strained layer in the DFT code, 2 runs (20 atoms): 63 to 98 s each on 16 vCPUs (AMD EPYC).", "r²SCAN, HSE06, dielectric-dependent hybrid and spin–orbit levels of a strained layer in the DFT code, 2 runs (20 atoms): 176 to 282 s each on 16 vCPUs (Intel Xeon).", "r²SCAN relaxation of the superlattice (120 atoms): 262 s on 16 vCPUs (AMD EPYC)."]}